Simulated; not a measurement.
{"formula": "HfO2", "space_group": "Pbca", "property": "Bader charges", "method": {"name": "r²SCAN, with Bader's analysis of the density", "program": "our DFT code", "known_error": "In our tests on over 100 crystals, our DFT code's and VASP's mean charges of an element differed by 0.01 e in the median, and by about 0.3 e at most, in perchlorates, where our DFT code's match a calculation with all the electrons."}, "notes": ["A Bader charge is not an oxidation state: in a salt it's usually smaller, and in an alloy it also counts how the atoms share the space.", "Our own script averages the atoms' charges, and gives any maximum of the density on a bond between two like atoms of a non-metal or metalloid to those atoms.", "The values leave out spin–orbit coupling.", "The remaining notes are on the crystal's structure and ground state.", "The measured crystal that matches it was made under high pressure, and may be only metastable at normal pressure.", "A real form can lie above another if it is made at high pressure or temperature. DFT can also misrank two forms, as r²SCAN puts rutile above anatase, and hcp Co above bcc.", "The gap in r²SCAN is typically 20 to 30% too narrow, by our tests."], "structure": {"cell": {"a": 5.063, "b": 10.012, "c": 5.23}, "sites": [["Hf", "8c", 0.2453, 0.1155, 0.0351], ["O", "8c", 0.0023, 0.0229, 0.7385], ["O", "8c", 0.1275, 0.7102, 0.3742]], "relaxed_in": "r²SCAN", "starting_structure": "a measured one from the Crystallography Open Database"}, "values": {"mean_charges_e": {"Hf": 2.74, "O": -1.37}, "mean_basin_volumes_Å3": {"Hf": 9.7, "O": 11.7}}, "ground_state": {"method": "r²SCAN", "program": "our DFT code", "energy_above_hull_meV_per_atom": 15, "magnetic_order": "none"}, "notes_on_the_results": {"notes": ["The remaining notes are on the crystal's structure and ground state.", "The crystal lies 15 meV per atom above another structure of this formula, a measured one (COD 1528988) in space group P2_1/c."]}, "run_times": {"this_property": ["Our DFT code, r²SCAN single point with Bader charges (24 atoms, 144 k-points): 53 s on 4 vCPUs (Intel Xeon)."]}}